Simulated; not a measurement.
{"step": "CH2C(CH)NC(CH3)NC(CH2)CH2* → CH2C(CH2)NC(CH3)NCCH2* + CH*", "face": "δ-Ni₂Si(100)", "about": "Part of a network of reactions for the thermal atomic layer deposition of Ni2Si on itself. The slab was cut from the crystal at rev-vdW-DF2's lattice (a = 5.016, b = 3.715, c = 7.040 Å), and is 6.9 Å thick, with its lowest 44% of atoms held and Ni outermost. In rev-vdW-DF2 it had the lowest surface energy, by only 1 to 3%, of 57 endings of 9 low-index faces that aren't polar, each in its smallest cell, at chemical potentials midway between those of the film's equilibria with its two neighbouring solids. In rev-vdW-DF2's tests of this slab with Cl, CO and an adatom, a finer k-mesh than the energies' moved an energy of adsorption by up to 0.007 eV (0.5%), a wider cell (where the site was the same) by 0.009 eV (0.7%), and more held layers by 0.07 eV (5.0%), where the percentages are of those energies' mean size. The film is taken to be this form of the crystal, though it may grow in another, or be amorphous.", "method": "Plane-wave PAW DFT in our DFT code. rev-vdW-DF2 made the structures and vibrations, from starts that learned potentials proposed, and r²SCAN+rVV10, optB88-vdW and RPBE are single points on those structures. optB88-vdW is close kin to rev-vdW-DF2, so their agreement shows little, and RPBE has no dispersion, so it binds large fragments too weakly. A star marks what is adsorbed. Each fragment is alone in its cell on a clean face, where a film that grows is crowded and rough. Energies are electronic, with no zero-point energy unless they say so. The slab is Ni72Si36, with its lowest 48 atoms held, in a cell of 1.57 nm² by 25 Å, with a dipole correction. Its k-mesh is 2×2 shifted for structures and 2×2 shifted for energies, which are extrapolated from a Gaussian smearing of 0.2 eV. Each energy had a search for lower electronic states. rev-vdW-DF2's also tested for a magnet, and the other methods have spin only where it found one. Wavenumbers are with the slab held still, so by the reduced mass the stretch of a bond to one of its atoms is too low, by up to about half where that atom is much the lighter. Reactants and products are each at their lowest found, and apart, from runs that aren't among those timed here. Atoms count as bonded within 1.22 times the sum of their covalent radii plus 0.1 Å, and hollows of different stacking aren't told apart.", "search": "The learned potential PET-MAD began 18 scans and 40 guesses with the bonds half made, and refined the lowest, which it also tried at 24 other places. Another learned potential climbed from 32 copies of the lowest tops. DFT tried 2 of the lowest paths, and a lower one may exist. Moves between sites and conformers are taken to be faster than the step. One calculator jumped between all these structures, which is the likely cause of any warning on its trajectory's energy.", "known_errors": ["Against 15 barriers of small molecules on Ru, Rh, Ir and NiAl, derived from measurements (three are those of functionals that match molecular beams, one of them RPBE), the mean absolute error was 0.41 eV (46% of the mean size) in rev-vdW-DF2, 0.50 (55%) in r²SCAN+rVV10, 0.35 (39%) in optB88-vdW and 0.16 (18%) in RPBE. On average rev-vdW-DF2 put the 7 from the gas 0.56 eV (77%) too low, the 5 splittings on the surface 0.29 eV (31%) too low and the 3 recombinations 0.28 eV (22%) too high. In rev-vdW-DF2, 29 differences between them of over 0.2 eV (0.87 on average) were 58% off, and 86% had the right sign. So rev-vdW-DF2 missed our pass mark (0.2 eV and 25%, with differences under 50% off and 85% right in sign). RPBE met it. Trends between faces are barely tested. No measured case had a halogen, a precursor or a large ligand, or was on Mo or a silicide.", "A random 162 steps were searched again on PET-MAD alone, about three times as hard and from another seed. In rev-vdW-DF2 its top was over 0.1 eV lower (about 14% of a typical barrier) in 24, and that much higher in 11. Only 10 of the lower ones were converged saddles that lead to the products, and those were at most 0.5 eV lower.", "As a test of the program alone, VASP made r²SCAN+rVV10 single points on the same structures for 1099 steps of smaller fragments without spin. Its barriers differed from our DFT code's by a mean 0.004 eV (0.6% of their mean size), and by at most 0.03."], "outcome": "The top is a saddle that was converged on DFT's forces, with a negative curvature along its mode. DFT relaxations from its two sides gave the structures before and after it. Those could stop at 0.05 eV/Å, so either may be a shelf and no true minimum.", "top_above_the_reactants_eV": {"rev-vdW-DF2": 1.44, "r²SCAN+rVV10": 1.5, "optB88-vdW": 1.44, "RPBE": 1.33, "range": "0.17 eV, 12% of their mean size (0.06 eV without RPBE)"}, "reaction_energy_eV": {"rev-vdW-DF2": 0.76, "r²SCAN+rVV10": 0.78, "optB88-vdW": 0.73, "RPBE": 0.83, "range": "0.10 eV, 13% of their mean size (0.05 eV without RPBE)", "signs": "agree"}, "rates": {"about": "By transition-state theory, at kT/h over the highest in free energy of the top and the two sides, with no tunnelling, diffusion or count of equivalent paths. Where two fragments meet, a constant is per site, and is to be multiplied by both coverages. The adsorbate's atoms vibrate harmonically on a rigid slab, with imaginary modes and those under 50 cm⁻¹ raised to that, which understates the entropy of what is loosely bound.", "°C": [200, 300, 400], "forward": {"rev-vdW-DF2_zero_point_change_to_the_top_eV": -0.09, "rev-vdW-DF2_prefactor_over_the_top_at_300_°C_per_s": "1.6e+13", "log10_rate_constant_per_s": {"rev-vdW-DF2": [-1.3, 1.3, 3.1], "r²SCAN+rVV10": [-1.9, 0.8, 2.7], "optB88-vdW": [-1.2, 1.4, 3.2], "RPBE": [-0.1, 2.3, 4.0], "range": [1.8, 1.5, 1.3], "range_without_RPBE": [0.7, 0.6, 0.5]}}, "backward": {"rev-vdW-DF2_zero_point_change_to_the_top_eV": -0.03, "rev-vdW-DF2_prefactor_over_the_top_at_300_°C_per_s": "2.3e+13", "log10_rate_constant_per_s": {"rev-vdW-DF2": [6.3, 7.6, 8.5], "r²SCAN+rVV10": [5.9, 7.2, 8.2], "optB88-vdW": [6.0, 7.4, 8.3], "RPBE": [8.3, 9.2, 9.9], "range": [2.4, 2.0, 1.7], "range_without_RPBE": [0.4, 0.4, 0.3]}}}, "in_rev-vdW-DF2": {"apart": {"CH2C(CH)NC(CH3)NC(CH2)CH2*": "C to 2 Ni; C to 1 Ni (×5); N to 1 Si; N to 1 Ni", "CH2C(CH2)NC(CH3)NCCH2*": "C to 1 Ni (×5); N to 1 Si; N to 1 Ni", "CH*": "C to 3 Ni and 1 Si"}, "along_the_path": {"before": {"eV_against_the_top_on_the_structures_mesh": -1.46, "parting_C1–C3_Å": 1.44, "bonded": "C to 2 Ni; C to 1 Ni (×5); N to 1 Si; N to 1 Ni"}, "top": {"eV_against_the_top_on_the_structures_mesh": 0.0, "parting_C1–C3_Å": 2.05, "bonded": "C to 2 Ni and 1 Si; C to 1 Ni (×4); N to 1 Si; N to 1 Ni"}, "after": {"eV_against_the_top_on_the_structures_mesh": -0.33, "parting_C1–C3_Å": 2.68, "bonded": "C to 3 Ni and 1 Si; C to 1 Ni (×4); N to 1 Si; N to 1 Ni"}}, "at_the_top": {"bonds_to_the_slab_Å": {"C1–Ni(s)": [1.91, 1.92], "C1–Si(s)": [2.02], "C3–Ni(s)": [1.94], "N7–Si(s)": [1.85], "N13–Ni(s)": [1.92], "C14–Ni(s)": [2.28], "C15–Ni(s)": [2.03], "C18–Ni(s)": [2.04]}, "own_bonds_Å": {"C3–C4": 1.35, "C3–N7": 1.41, "N7–C8": 1.36, "C8–C9": 1.5, "C8–N13": 1.32, "N13–C14": 1.43, "C14–C15": 1.41, "C14–C18": 1.47}, "bader_charge_e": -1.75, "bader_charges_e": {"C1": -0.79, "C3": 0.23, "C4": -0.03, "N7": -1.41, "C8": 1.02, "C9": 0.02, "N13": -1.14, "C14": 0.27, "C15": -0.13, "C18": -0.17}, "work_function_eV": {"clean": 4.96, "with_it": 4.12}, "d_band_centre_of_the_bonded_atoms_when_clean_eV": -1.4, "largest_move_of_a_slab_atom_Å": 0.57, "wavenumbers_cm-1": "339i 81 95 128 157 164 174 222 236 270 301 318 345 354 392 424 475 488 522 531 547 574 618 629 647 703 742 795 817 838 861 893 910 946 1001 1011 1015 1053 1123 1226 1295 1334 1357 1377 1387 1414 1428 1441 1499 1542 2946 2956 2968 3022 3028 3030 3050 3059 3118 3141", "structure_Å": "C1 0.00 0.00 0.91; H2 0.13 0.53 1.86; C3 0.46 -1.84 1.68; C4 1.02 -1.71 2.90; H5 1.56 -0.81 3.17; H6 0.99 -2.52 3.64; N7 -0.28 -2.94 1.22; C8 -1.18 -3.70 1.89; C9 -1.61 -3.36 3.29; H10 -1.53 -2.27 3.46; H11 -2.63 -3.69 3.47; H12 -0.96 -3.86 4.02; N13 -1.65 -4.76 1.25; C14 -2.71 -5.61 1.69; C15 -2.37 -6.92 2.09; H16 -3.13 -7.51 2.61; H17 -1.33 -7.13 2.36; C18 -4.08 -5.08 1.72; H19 -4.74 -5.68 2.36; H20 -4.12 -4.01 1.99; Si(s) 0.51 0.88 -0.84; Ni(s) -1.65 0.55 0.09; Ni(s) 1.34 -1.11 0.11; Si(s) 0.07 -3.19 -0.59; Ni(s) -1.15 -5.15 -0.56; Ni(s) -2.47 -7.22 0.09; Ni(s) -5.28 -5.23 0.07"}}, "notes": ["Whatever has over nine atoms other than H is in a wider cell than the rest. Each energy is taken against its own cell's clean slab."], "run_times": ["a search for a fragment's poses with the learned potential PET-MAD (128 atoms): 1,225 s on 16 vCPUs (AMD EPYC).", "a search for a step's saddles with the learned potential PET-MAD (128 atoms): 950 s on 16 vCPUs (Intel Xeon).", "rev-vdW-DF2 search for a saddle and its ends in our DFT code, with the learned potential PET-MAD choosing the steps (128 atoms): 1,507 s on 16 vCPUs (Intel Xeon).", "rev-vdW-DF2 relaxation of a slab in our DFT code (108 atoms): 70 s on 16 vCPUs (AMD EPYC).", "rev-vdW-DF2 single point on a slab in our DFT code, with a search for lower electronic states, 3 runs (108 to 128 atoms): 65 to 739 s each on 16 vCPUs (AMD EPYC, Intel Xeon).", "r²SCAN+rVV10 single point on a slab in our DFT code, with a search for lower electronic states, 2 runs (108 to 128 atoms): 252 to 272 s each on 16 vCPUs (AMD EPYC).", "optB88-vdW single point on a slab in our DFT code, with a search for lower electronic states, 2 runs (108 to 128 atoms): 62 to 76 s each on 16 vCPUs (AMD EPYC).", "RPBE single point on a slab in our DFT code, with a search for lower electronic states, 2 runs (108 to 128 atoms): 39 to 70 s each on 16 vCPUs (AMD EPYC).", "searches for saddles and their ends with a learned potential, and not DFT (128 atoms): 16 s on one shared H100.", "rev-vdW-DF2 force constants of an adsorbate by finite differences in our DFT code, 4 runs (128 atoms): 868 to 2,649 s each on 16 vCPUs (AMD EPYC, Intel Xeon)."]}